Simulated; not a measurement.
{"formula": "KScO2", "space_group": "R-3m", "property": "point defect", "of": {"defect": "interstitial H"}, "method": {"name": "DD-RSH-CAM supercell at one k-point, with the atoms held where r²SCAN left them after a search in PBEsol, and corrected for its size", "program": "VASP 6.6.1, with our DFT code for the band gap and the permittivities, and pydefect 0.10.1 for the correction", "known_error": "Hydrogen's levels were 0.13 eV from measured ones on average in eight semiconductors, though in wide gaps it came out deep where a shallow state is also seen."}, "notes": ["Charges from +1 to −1 were calculated, in a supercell of 64 atoms whose images lie 9.6 Å apart. There, at one mean-value k-point, away from Γ, VASP relaxed ten defect structures with PBEsol, and then, with r²SCAN, the best at each charge that the defect held. A relaxation stops, often at its first step in the second functional, once it is predicted to gain under 4 meV more in the first or 8 meV in the second, and that gain is counted. One that runs out of steps may have up to 50 meV left. The size correction (after Kumagai and Oba) uses a static permittivity of 8.4 to 19.0 by axis.", "VASP then ran DD-RSH-CAM on four of the defect's structures and on the perfect cell, with the atoms held. Those are the states that were stable in r²SCAN or might become so, and the hybrid hasn't tested any other charge. The valence-band top is the perfect cell's highest level, moved by r²SCAN's step from its k-point to the true top, and the gap of 7.1 eV is DD-RSH-CAM's by our DFT code. DD-RSH-CAM's share of exact exchange falls from 100% at short range to 28% at long range, which is the inverse of the crystal's electronic permittivity, and is half way between at 0.3 Å.", "Only its likeliest places were calculated, so a lower one may have been missed. Only the nearest neighbours are listed, so longer bonds may be left out.", "In our tests on nine oxides of Zn, Cd or main-group metals, DD-RSH-CAM's gap was always wider than the measured one, by 0.7 eV on average. So this gap may be too wide, and levels may lie nearer one edge or both than is given.", "The remaining notes are on the crystal's structure and ground state.", "The gap in r²SCAN is typically 20 to 30% too narrow, by our tests."], "structure": {"cell": {"a": 3.213, "c": 18.314}, "sites": [["K", "3a", 0, 0, 0], ["Sc", "3b", 0, 0, 0.5], ["O", "6c", 0, 0, 0.226]], "relaxed_in": "r²SCAN", "starting_structure": "a calculated one from the Materials Project"}, "values": {"host_band_gap_eV": 7.14, "stable_charges": [1, -1], "transition_levels": [{"charges": "+1/-1", "above_valence_band_eV": 5.07, "below_conduction_band_eV": 2.07}]}, "ground_state": {"method": "r²SCAN", "program": "our DFT code", "energy_above_hull_meV_per_atom": 0, "magnetic_order": "none"}, "notes_on_the_results": {"notes": ["As the Fermi level rises through the gap, the defect's charge goes from +1 to −1. (+1/−1) lies 5.07 eV above the valence-band top and 2.07 eV below the conduction-band bottom. It takes more than one electron at once (negative U), and there the charge 0 lies 1.16 eV higher.", "Counting from the valence-band top, the study from r²SCAN's energies, in HSE06's gap of 5.4 eV, has (+1/−1) at 3.77 eV. That puts (+1/−1) 1.59 eV below HSE06's conduction-band bottom.", "At a charge of +1, it has 1 O at 0.97 Å. At a charge of −1, it has 1 Sc at 1.80 Å and 3 K at 2.19 Å."]}, "run_times": {"this_property": ["Our DFT code, r²SCAN DFPT permittivity and Born charges with their ground state (4 atoms, 196 k-points, further k-points of its own for the field's response): 10 s on 4 vCPUs (AMD EPYC).", "Our DFT code, RPA@r²SCAN dielectric matrix at one q-point with its ground state (4 atoms, 16 k-points, 490 empty bands, 150 eV screening cutoff): 3 s on 4 vCPUs (Intel Xeon).", "Our DFT code, DD-RSH-CAM single point (4 atoms, 100 k-points): 77 s on 16 vCPUs (Intel Xeon).", "Our DFT code, DD-RSH-CAM's screened stand-in single point with band energies (4 atoms, 100 k-points, bands at 4 k-points): 73 s on 16 vCPUs (Intel Xeon).", "Our DFT code, r²SCAN single point (4 atoms, 196 k-points): 2 s on 4 vCPUs (AMD EPYC).", "Our DFT code, HSE06 single point with band energies (4 atoms, 100 k-points, bands at 4 k-points): 77 s on 16 vCPUs (Intel Xeon).", "Our DFT code, r²SCAN single point with band energies (4 atoms, 432 k-points, bands at 4 k-points): 4 s on 4 vCPUs (AMD EPYC).", "Our DFT code, r²SCAN DFPT Γ-point phonons, permittivity and Born charges with their ground state (4 atoms, 196 k-points, further k-points of its own for the field's response): 13 s on 4 vCPUs (AMD EPYC).", "pydefect, finite-size charge corrections, 20 runs: 2 to 4 s each on 4 vCPUs (AMD EPYC), summing to 48 s.", "Its runs, timed or not, include those on the perfect crystal, and the semilocal search for the defect's structures."]}}